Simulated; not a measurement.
{"formula": "Rb2CeUN4", "space_group": "P2/m", "property": "spin–orbit splittings at the band edges", "method": {"name": "r²SCAN with spin–orbit coupling", "program": "dft", "known_error": "In our tests on 11 semiconductors with no atom heavier than tellurium, r²SCAN's split-off energies were typically 5% under the measured ones (in Carrier and Wei, arXiv:cond-mat/0403409), while its gaps are usually too narrow, and its spin splittings have had only one test against measurement (Sakano et al., arXiv:1205.3005)."}, "notes": ["The bands, and so the gap, were made self-consistent with spin–orbit coupling, with no atom moved.", "The crystal has an inversion, which with time reversal keeps every level twofold, so no band's spins are split.", "Coordinates of k are in the reciprocal axes of the conventional cell.", "The remaining notes are on the crystal's structure and ground state.", "In our tests against measurement, r²SCAN bound U₂N₃ too strongly, by 0.12 to 0.15 eV per atom, though it had UN's formation energy right.", "The gap in r²SCAN is typically 20 to 30% too narrow, by our tests.", "With spin–orbit coupling a gap in r²SCAN is usually too narrow, so it needn't be nearer the real one than the gap without."], "values": {"r²SCAN_gap_without_the_coupling_eV": 1.23, "r²SCAN_gap_with_the_coupling_eV": 1.04, "valence_top_at": "Γ", "conduction_bottom_at": "zone-boundary point k = (0, 0, 0.5)", "valence_spin_splitting_meV": 0, "valence_spin_splitting_coefficient_α_eV_Å": 0, "conduction_spin_splitting_meV": 0, "conduction_spin_splitting_coefficient_α_eV_Å": 0}, "structure": {"cell": {"a": 6.145, "b": 3.609, "c": 6.957, "beta": 106.66}, "sites": [["Rb", "1a", 0, 0, 0], ["Rb", "1e", 0.5, 0.5, 0], ["Ce", "1f", 0, 0.5, 0.5], ["U", "1g", 0.5, 0, 0.5], ["N", "2m", 0.2489, 0, 0.6522], ["N", "2n", 0.2959, 0.5, 0.345]], "relaxed_in": "r²SCAN", "starting_structure": "a calculated one from the Alexandria database"}, "ground_state": {"method": "r²SCAN", "program": "dft", "energy_above_hull_meV_per_atom": 0, "magnetic_order": "none"}, "notes_on_the_results": {"notes": ["Without the coupling, neither edge is a threefold level that lies clear of the other bands, so no split-off energy is given."]}, "run_times": {"this_property": ["r²SCAN+SOC single point with band energies (8 atoms, 72 k-points, with a search for the band edges over many further k-points): 14 s on 16 vCPUs (Intel Xeon)."]}}